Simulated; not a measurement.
{"formula": "BaFeNiAs2", "space_group": "I-4m2", "property": "Bader charges", "method": {"name": "r²SCAN, with Bader's analysis of the density", "program": "our DFT code", "known_error": "In our tests on over 100 crystals, our DFT code's and VASP's mean charges of an element differed by 0.01 e in the median, and by about 0.3 e at most, in perchlorates, where our DFT code's match a calculation with all the electrons."}, "notes": ["A Bader charge is not an oxidation state: in a salt it's usually smaller, and in an alloy it also counts how the atoms share the space.", "Our own script averages the atoms' charges, and gives any maximum of the density on a bond between two like atoms of a non-metal or metalloid to those atoms.", "Electrons between the atoms, as in an electride, count as an atom's unless the density has a maximum there.", "The remaining notes are on the crystal's structure and ground state.", "r²SCAN can give a metal moments that are too large, or that the real one lacks, and can choose the wrong order."], "structure": {"cell": {"a": 4.053, "c": 12.54}, "sites": [["Ba", "2a", 0, 0, 0], ["Fe", "2c", 0, 0.5, 0.25], ["Ni", "2d", 0, 0.5, 0.75], ["As", "4e", 0, 0, 0.3486]], "relaxed_in": "r²SCAN", "starting_structure": "a calculated one from the Open Quantum Materials Database"}, "values": {"mean_charges_e": {"Ba": 1.32, "Fe": 0.54, "Ni": 0.01, "As": -0.94}, "mean_basin_volumes_Å3": {"Ba": 26.3, "Fe": 12.8, "Ni": 13.9, "As": 25.0}}, "ground_state": {"method": "r²SCAN", "program": "our DFT code", "energy_above_hull_meV_per_atom": 0, "magnetic_order": "antiferromagnetic"}, "run_times": {"this_property": ["Our DFT code, r²SCAN single point with Bader charges (10 atoms, 480 k-points, spin-polarised): 89 s on 16 vCPUs (AMD EPYC)."]}}